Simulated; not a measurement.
{"formula": "Y2H2TeSe", "space_group": "P-3m1", "property": "spin–orbit splittings at the band edges", "method": {"name": "r²SCAN with spin–orbit coupling", "program": "dft", "known_error": "In our tests on 11 semiconductors with no atom heavier than tellurium, r²SCAN's split-off energies were typically 5% under the measured ones (in Carrier and Wei, arXiv:cond-mat/0403409), while its gaps are usually too narrow, and its spin splittings have had only one test against measurement (Sakano et al., arXiv:1205.3005)."}, "notes": ["The bands, and so the gap, were made self-consistent with spin–orbit coupling, with no atom moved.", "The crystal has an inversion, which with time reversal keeps every level twofold, so no band's spins are split.", "The remaining notes are on the crystal's structure and ground state.", "The gap in r²SCAN is typically 20 to 30% too narrow, by our tests.", "With spin–orbit coupling a gap in r²SCAN is usually too narrow, so it needn't be nearer the real one than the gap without."], "values": {"r²SCAN_gap_without_the_coupling_eV": 2.08, "r²SCAN_gap_with_the_coupling_eV": 1.82, "valence_top_at": "Γ", "conduction_bottom_at": "Γ", "valence_spin_splitting_meV": 0, "valence_spin_splitting_coefficient_α_eV_Å": 0, "conduction_spin_splitting_meV": 0, "conduction_spin_splitting_coefficient_α_eV_Å": 0}, "structure": {"cell": {"a": 3.919, "c": 8.211}, "sites": [["Y", "2d", "1/3", "2/3", 0.265], ["H", "2d", "1/3", "2/3", 0.7414], ["Te", "1a", 0, 0, 0], ["Se", "1b", 0, 0, 0.5]], "relaxed_in": "r²SCAN", "starting_structure": "a calculated one from the Alexandria database"}, "ground_state": {"method": "r²SCAN", "program": "dft", "energy_above_hull_meV_per_atom": 39, "magnetic_order": "none"}, "notes_on_the_results": {"notes": ["Without the coupling, the valence edge at Γ has three levels within 87 meV. With it, the second pair of levels there lies 157 meV lower than the first, and the third 620 meV lower. The closest fit to one threefold level has a split-off energy of 537 meV. That doesn't count as a value, since the fit misses one of the levels by 51 meV.", "Without the coupling, the conduction edge isn't a threefold level that lies clear of the other bands, so it gets no split-off energy."]}, "run_times": {"this_property": ["r²SCAN+SOC single point with band energies (6 atoms, 108 k-points, with a search for the band edges over many further k-points): 6 s on 16 vCPUs (Intel Xeon)."]}}